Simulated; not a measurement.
{"formula": "YRuF6", "space_group": "C2/m", "property": "lattice thermal conductivity", "of": {"temperature_K": 300}, "method": {"name": "harmonic phonons by finite displacements in r²SCAN", "program": "Our DFT code for the forces and phonopy 4.13 for the interpolation, with our own scripts for the force constants and sums", "known_error": "In our tests of r²SCAN, 11 of 136 crystals with a measured structure had an imaginary mode, and in 7 crystals whose lowest mode was at 20i to 73i cm⁻¹, VASP's lay within 9 cm⁻¹ of it."}, "notes": ["The modes are counted in a larger cell than the crystal's primitive one, and each wave holds several of the crystal's own. So Γ, the zone's boundary and a wave that doubles the cell are here the larger cell's, and no frequency counts as the crystal's value at one of those.", "The remaining notes are on the crystal's structure and ground state.", "r²SCAN can choose the wrong magnetic order, or give one to a crystal that really has none."], "caution": "Some of these results are doubtful; see the notes after them.", "values": {"conductivity_W_per_m_K": null}, "structure": {"cell": {"a": 9.781, "b": 5.869, "c": 5.658, "beta": 124.69}, "sites": [["Y", "2a", 0, 0, 0], ["Ru", "2d", 0, 0.5, 0.5], ["F", "4i", 0.2587, 0, 0.1564], ["F", "8j", 0.0505, 0.2619, 0.314]], "relaxed_in": "r²SCAN", "starting_structure": "a calculated one from the Alexandria database"}, "ground_state": {"method": "r²SCAN", "program": "our DFT code", "energy_above_hull_meV_per_atom": 84, "magnetic_order": "antiferromagnetic", "kind_of_order_is_decided_in_this_method": false}, "notes_on_the_results": {"notes": ["No conductivity was calculated, since the Boltzmann equation needs every phonon to be real.", "There are imaginary modes at 2 of the 6 wavevectors that were calculated. The lowest calculated mode is 27i cm⁻¹ at Γ. It has 100% of its kinetic energy on F. F moves furthest. So the crystal would distort at 0 K, unless zero-point motion prevents it. Heat can make such a structure stable, which harmonic phonons can't show.", "The remaining notes are on the crystal's structure and ground state.", "The crystal's relaxation began in space group Fm-3m with 8 atoms in the primitive cell, and didn't keep that symmetry.", "The magnetic order is undecided, since the lowest states are too close to rank with confidence.", "The gap depends on the order: in r²SCAN and on the same k-points, another state, with a net moment of 1.0 μB per formula unit, has a gap that is 0.08 eV narrower.", "Without a U, the gap in r²SCAN of a compound with moments on an open d shell can be several times too narrow.", "The ground state leaves out spin–orbit coupling, which is strong on Ru, and can change or remove the moments, and with them the order and any gap."]}, "run_times": {"this_property": ["Our DFT code, r²SCAN single point, 128 runs (spin-polarised): from 97 s (32 atoms, 120 k-points) to 11 min (64 atoms, 60 k-points) on 16 vCPUs, summing to 14 h.", "Our DFT code, PBEsol+U single point, 2 runs (32 atoms, 16 k-points, spin-polarised): 25 to 36 s each on 4 vCPUs (AMD EPYC).", "Our DFT code, PBEsol+U single point (32 atoms, 80 k-points, spin-polarised): 33 s on 16 vCPUs (AMD EPYC).", "Our DFT code, PBEsol+U search for the lowest filling of the orbitals (32 atoms, 6 k-points, spin-polarised, light settings): 2.7 min on 4 vCPUs (AMD EPYC).", "Our DFT code, PBEsol+U relaxation (32 atoms, 16 k-points, spin-polarised, 8 steps): 27 s on 16 vCPUs (AMD EPYC).", "Our DFT code, PBEsol+U single point with band energies, 2 runs (32 atoms, 80 k-points, spin-polarised): 30 s (bands at 20 k-points) and 51 s (bands at 63 k-points) on 16 vCPUs (AMD EPYC).", "Our DFT code, PBEsol+U DFPT permittivity and Born charges with their ground state (32 atoms, 36 k-points, 48-point k-mesh for the field's response in a reduced basis, spin-polarised): 9.3 min on 16 vCPUs (AMD EPYC).", "phonopy, phonon spectrum and thermal properties from given force constants (16 atoms): 6 s on 4 vCPUs (AMD EPYC).", "phonopy, phonon density of states from given force constants (16 atoms): 3 s on 4 vCPUs (AMD EPYC).", "Together these used 222 vCPU-hours."]}}